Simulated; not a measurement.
{"material": "ZrSi₂ on c-BN(110)", "family": "contacts to nitride semiconductors", "design": {"semiconductor": "c-BN", "face": "(110)", "contact": "ZrSi2"}, "name": "ZrSi₂ on c-BN(110)", "semiconductor": "c-BN", "semiconductor_face": "(110)", "contact": "ZrSi2", "contact_structure": "C49", "contact_space_group": "Cmcm", "spin": "none, so any magnetic order is left out", "terminating_element": null, "segregated_element": null, "method": "Periodic cells of alternating semiconductor and contact, each with two interfaces and its own orientation of the contact, which takes the strain. The learned potential PET-MAD chose each cell's endings and arrangement. Our DFT code then relaxed all but the semiconductor's middle in r²SCAN (PAW, 480 eV). A barrier joins r²SCAN's Fermi level to the bulk's HSE06 band edges through the electrostatic potential in that middle, with spin–orbit coupling in the valence edge. It and the interface energy are means of the cell's two interfaces. The interface energy is against the bulk semiconductor and the strained contact, whose strain energy is the learned potential's, at the chemical potentials given, which are in the middle of any range that is left free, and against the pure element for any added atoms. That with no reservoir has each cell at the potentials that favour it least, of those that the two crystals allow. A relaxation has settled once its forces are under 0.12 eV/Å and the next step promises under 0.03 eV, or once they are under 0.35 eV/Å and two steps have gained under 0.03 eV.", "check_against_measurements": {"summary": "This method failed its comparison with measurements on such contacts. Against published electron barriers of 13 contacts on GaN and AlN, it was 1.16 eV off (root mean square), though studies of n-type and p-type layers differ by more than that among themselves. Within one study, the difference between two contacts was 1.00 eV off, which is worse than the 0.42 eV of predicting none. AlGaN₂, BN, most compounds and interface energies are unchecked. That comparison came before the search was made to favour stoichiometric faces, and a rerun of most of its cases was still worse than predicting none. The calculated gaps of GaN and AlN are 3.15 and 5.61 eV, against a measured 3.43 (Liu et al., MRS Proceedings) and 6.02 (Physical Review B 82, 075208, 2010). So these values are this method's, and aren't known to be a real contact's.", "properties": {}}, "notes": ["every interface is clean and at 0 K; the search lets the outer 3 to 4 Å of each crystal mix, which for a reactive metal can take up most or all of the contact, as that may be only 11 Å thick", "the search is short and can miss the lowest arrangement, and the barriers have no image lowering or band bending", "the k-mesh is shifted to leave out the zone's centre, so states at a band's very edge aren't sampled; a negative barrier means that the Fermi level lies in the band, and its size is rough", "VASP supplied the band edges' small steps from the k-mesh to the true extrema, and the spin–orbit shift", "in choosing the cells, any more or less N than a stoichiometric face has was priced at whichever end of the semiconductor's range of chemical potentials favours it least"], "electron_barrier_eV": 2.65, "hole_barrier_eV": 3.13, "hse06_band_gap_eV": 5.78, "interface_energy_J_per_m2": 2.61, "interface_energy_with_no_reservoir_J_per_m2": 3.19, "values_are": "means over the cells", "cells_without_a_result": 0, "barrier_standard_error_eV": 0.19, "barrier_standard_error_is": "from the 0.27 eV by which such a contact's cells usually scatter", "chemical_potentials_against_the_elements_eV": {"B": -1.32, "N": -1.32, "Zr": -0.99, "Si": -0.5}, "cells": [{"contact_face": "(010)", "contact_strains_percent": [4.0, -1.5], "area_angstrom2": 55.4, "formula": "B96N96Si40Zr24", "electron_barrier_eV": 2.67, "hole_barrier_eV": 3.11, "interface_energy_J_per_m2": 2.54, "k_mesh": [4, 4, 1], "largest_force_eV_per_angstrom": 0.097, "relaxation_settled": true, "thickest_mixed_layer_angstrom": 0.0, "contact_atoms": 64, "contact_atoms_over_3.6_angstrom_from_the_semiconductors": 48, "structure_from_the_learned_potential": {"lattice_angstrom": [[0.0, 7.227, 0.0], [-7.665, 0.0, 0.0], [1.275, 0.003, 41.132]], "species": ["Zr", "Zr", "Zr", "Zr", "Si", "Si", "Si", "Si", "Si", "Si", "Si", "Si", "Zr", "Zr", "Zr", "Zr", "N", "N", "N", "N", "N", "N", "B", "B", "B", "B", "B", "B", "N", "N", "N", "N", "B", "B", "B", "B", "B", "B", "N", "N", "N", "N", "N", "N", "N", "N", "B", "B", "B", "B", "B", "B", "N", "B", "N", "N", "N", "B", "B", "B", "B", "N", "B", "N", "N", "N", "N", "B", "B", "N", "N", "N", "B", "B", "B", "B", "N", "N", "N", "N", "N", "N", "B", "B", "B", "B", "B", "B", "N", "N", "N", "N", "N", "N", "B", "B", "B", "B", "B", "B", "N", "N", "N", "N", "N", "N", "B", "B", "B", "B", "B", "B", "N", "N", "N", "N", "N", "N", "B", "B", "B", "B", "B", "B", "N", "N", "N", "N", "N", "N", "B", "B", "B", "B", "B", "B", "N", "N", "N", "N", "N", "N", "B", "B", "B", "B", "B", "B", "B", "B", "B", "N", "B", "N", "B", "N", "B", "N", "N", "N", "N", "B", "B", "B", "N", "B", "B", "B", "N", "N", "N", "N", "B", "B", "B", "B", "B", "B", "N", "N", "N", "N", "N", "N", "N", "N", "B", "B", "B", "B", "B", "B", "N", "N", "N", "N", "B", "B", "B", "B", "B", "B", "N", "N", "N", "N", "N", "N", "Zr", "Zr", "Zr", "Zr", "Si", "Si", "Si", "Si", "Si", "Si", "Si", "Si", "Zr", "Zr", "Zr", "Zr", "Si", "Si", "Si", "Si", "Si", "Si", "Si", "Si", "Zr", "Zr", "Zr", "Zr", "Si", "Si", "Si", "Si", "Si", "Si", "Si", "Si", "Zr", "Zr", "Zr", "Zr", "Si", "Si", "Si", "Si", "Si", "Si", "Si", "Si"], "cartesian_positions_angstrom": [[-2.551, 4.776, -14.759], [-2.551, 1.163, -14.759], [-6.382, 4.776, -14.736], [-6.382, 1.163, -14.736], [-0.624, 2.97, -13.969], [-0.625, 6.583, -13.97], [-4.477, 2.969, -13.958], [-4.477, 6.582, -13.958], [-0.612, 4.778, -12.395], [-0.612, 1.166, -12.395], [-4.486, 4.778, -12.381], [-4.486, 1.165, -12.381], [-2.547, 2.964, -11.87], [-2.547, 6.577, -11.871], [-6.384, 2.996, -11.556], [-6.385, 6.61, -11.559], [-2.551, 2.652, -9.599], [-2.55, 6.264, -9.6], [-5.127, 2.651, -9.556], [-7.64, 2.654, -9.558], [-7.637, 6.27, -9.559], [-5.129, 6.268, -9.561], [-6.383, 5.451, -9.429], [-6.384, 1.836, -9.428], [-3.847, 5.569, -9.391], [-1.254, 5.571, -9.388], [-1.256, 1.955, -9.384], [-3.845, 1.952, -9.39], [-1.269, 0.871, -8.34], [-1.267, 4.488, -8.345], [-3.835, 4.489, -8.343], [-3.835, 0.872, -8.344], [-2.553, 0.007, -8.303], [-2.55, 3.624, -8.304], [-5.122, 3.592, -8.298], [-7.647, 3.59, -8.297], [-7.646, 7.207, -8.299], [-5.118, -0.024, -8.299], [-6.386, 4.466, -8.284], [-6.381, 0.847, -8.287], [-2.555, 6.315, -7.036], [-2.557, 2.705, -7.037], [-0.002, 2.69, -7.021], [-5.104, 2.692, -7.022], [-0.002, 6.31, -7.023], [-5.105, 6.307, -7.022], [-1.273, 5.42, -6.99], [-3.832, 1.802, -6.989], [-1.277, 1.807, -6.989], [-6.386, 5.402, -6.982], [-3.834, 5.418, -6.985], [-6.384, 1.784, -6.986], [-1.275, 4.512, -5.749], [-0.001, 3.602, -5.728], [-3.83, 0.893, -5.748], [-3.83, 4.508, -5.747], [-1.28, 0.894, -5.753], [-2.553, -0.004, -5.736], [-2.552, 3.615, -5.736], [-5.11, 3.608, -5.732], [0.005, -0.002, -5.734], [-6.392, 4.502, -5.738], [-5.107, -0.011, -5.73], [-6.38, 0.889, -5.741], [-7.666, 2.697, -4.469], [-2.553, 6.316, -4.475], [-2.553, 2.706, -4.476], [-3.831, 5.421, -4.462], [-1.273, 5.42, -4.459], [-5.107, 2.702, -4.472], [-5.111, 6.313, -4.47], [0.002, 6.318, -4.474], [-6.387, 5.414, -4.462], [-1.277, 1.805, -4.465], [-3.829, 1.807, -4.461], [-6.385, 1.802, -4.465], [-1.278, 4.517, -3.194], [-1.278, 0.903, -3.194], [-6.387, 4.517, -3.194], [-6.387, 0.903, -3.194], [-3.832, 4.517, -3.194], [-3.832, 0.903, -3.194], [0.0, 0.0, -3.194], [0.0, 3.613, -3.194], [-5.11, 0.0, -3.194], [-5.11, 3.613, -3.194], [-2.555, 0.0, -3.194], [-2.555, 3.613, -3.194], [0.0, 6.323, -1.916], [0.0, 2.71, -1.916], [-5.11, 6.323, -1.916], [-5.11, 2.71, -1.916], [-2.555, 6.323, -1.916], [-2.555, 2.71, -1.916], [-6.387, 1.807, -1.916], [-6.387, 5.42, -1.916], [-3.832, 1.807, -1.916], [-3.832, 5.42, -1.916], [-1.278, 1.807, -1.916], [-1.278, 5.42, -1.916], [-6.387, 0.903, -0.639], [-6.387, 4.517, -0.639], [-3.832, 0.903, -0.639], [-3.832, 4.517, -0.639], [-1.278, 0.903, -0.639], [-1.278, 4.517, -0.639], [-5.11, 3.613, -0.639], [-5.11, 7.227, -0.639], [-2.555, 3.613, -0.639], [-2.555, 7.227, -0.639], [0.0, 3.613, -0.639], [0.0, 7.227, -0.639], [-5.11, 2.71, 0.639], [-5.11, 6.323, 0.639], [-2.555, 2.71, 0.639], [-2.555, 6.323, 0.639], [-7.665, 2.71, 0.639], [-7.665, 6.323, 0.639], [-3.832, 5.42, 0.639], [-3.832, 1.807, 0.639], [-1.278, 5.42, 0.639], [-1.278, 1.807, 0.639], [-6.387, 5.42, 0.639], [-6.387, 1.807, 0.639], [-3.832, 4.517, 1.916], [-3.832, 0.903, 1.916], [-1.278, 4.517, 1.916], [-1.278, 0.903, 1.916], [-6.387, 4.517, 1.916], [-6.387, 0.903, 1.916], [-2.555, 0.0, 1.916], [-2.555, 3.613, 1.916], [0.0, 0.0, 1.916], [0.0, 3.613, 1.916], [-5.11, 0.0, 1.916], [-5.11, 3.613, 1.916], [-2.555, 6.323, 3.194], [-2.555, 2.71, 3.194], [0.0, 6.323, 3.194], [0.0, 2.71, 3.194], [-5.11, 6.323, 3.194], [-5.11, 2.71, 3.194], [-1.278, 1.807, 3.194], [-1.278, 5.42, 3.194], [-6.387, 1.807, 3.194], [-6.387, 5.42, 3.194], [-3.832, 1.807, 3.194], [-3.832, 5.42, 3.194], [-2.555, 0.006, 4.462], [-5.106, -0.001, 4.462], [-2.559, 3.616, 4.462], [-6.389, 4.508, 4.471], [-5.108, 3.61, 4.462], [-6.392, 0.891, 4.47], [-7.669, -0.002, 4.463], [-3.833, 0.903, 4.476], [-7.667, 3.616, 4.46], [-3.835, 4.513, 4.471], [-1.28, 4.51, 4.474], [-1.276, 0.901, 4.477], [-5.11, 6.313, 5.738], [-6.385, 5.416, 5.731], [-3.836, 1.812, 5.734], [-6.386, 1.798, 5.731], [-5.117, 2.704, 5.741], [-1.28, 5.421, 5.732], [-3.831, 5.419, 5.73], [-1.279, 1.812, 5.734], [-2.553, 6.322, 5.751], [0.001, 2.704, 5.745], [-7.667, 6.315, 5.75], [-2.555, 2.709, 5.75], [-7.661, 3.616, 6.983], [-2.556, 0.008, 6.987], [-7.664, 0.001, 6.987], [-5.108, -0.016, 6.985], [-2.563, 3.619, 6.988], [-5.107, 3.595, 6.991], [-6.392, 0.885, 7.019], [-6.388, 4.5, 7.019], [-3.835, 4.51, 7.021], [-3.83, 0.891, 7.015], [-1.278, 4.511, 7.032], [-1.276, 0.902, 7.032], [-5.113, 2.656, 8.287], [-5.109, 6.272, 8.283], [-6.375, 1.783, 8.296], [-6.372, 5.402, 8.295], [-1.28, 5.428, 8.301], [-3.844, 5.405, 8.298], [-3.849, 1.788, 8.292], [-1.278, 1.819, 8.3], [-7.66, 2.684, 8.337], [-2.557, 6.298, 8.337], [-2.562, 2.682, 8.341], [-7.664, 6.291, 8.338], [-2.571, 0.153, 9.382], [-7.649, 3.763, 9.384], [-7.649, 0.15, 9.381], [-2.574, 3.764, 9.386], [-5.11, 0.036, 9.426], [-5.112, 3.647, 9.428], [-6.369, 0.848, 9.557], [-3.852, 0.852, 9.553], [-6.369, 4.465, 9.555], [-3.856, 4.465, 9.557], [-1.277, 0.85, 9.594], [-1.278, 4.462, 9.596], [-5.112, 1.198, 11.557], [-5.114, 4.812, 11.558], [-1.279, 1.166, 11.869], [-1.279, 4.78, 11.871], [-3.214, 2.981, 12.382], [-3.214, 6.594, 12.382], [-7.01, 6.595, 12.39], [-7.01, 2.981, 12.39], [-3.206, 1.171, 13.961], [-3.206, 4.784, 13.961], [-7.018, 1.172, 13.968], [-7.018, 4.785, 13.968], [-5.111, 6.591, 14.739], [-5.111, 2.977, 14.739], [-1.28, 2.977, 14.762], [-1.28, 6.59, 14.762], [-7.024, 2.972, 16.873], [-3.203, 2.972, 16.873], [-7.024, 6.586, 16.873], [-3.203, 6.586, 16.873], [-5.11, 4.78, 16.897], [-1.278, 4.781, 16.892], [-5.11, 1.167, 16.897], [-1.278, 1.167, 16.893], [-7.026, 4.778, 19.02], [-3.196, 4.778, 19.02], [-7.026, 1.165, 19.02], [-3.196, 1.165, 19.02], [-5.111, 2.972, 19.784], [-1.278, 2.972, 19.782], [-5.111, 6.585, 19.784], [-1.278, 6.585, 19.782], [-5.109, 4.778, 21.351], [-1.277, 4.778, 21.353], [-5.109, 1.164, 21.351], [-1.277, 1.165, 21.353], [-3.195, 2.971, 22.114], [-7.024, 2.971, 22.114], [-3.195, 6.584, 22.114], [-7.024, 6.584, 22.114], [-5.11, 2.971, 24.236], [-1.278, 2.972, 24.24], [-5.11, 6.584, 24.236], [-1.278, 6.585, 24.24], [-3.198, 4.777, 24.26], [-7.019, 4.777, 24.261], [-3.198, 1.164, 24.26], [-7.019, 1.164, 24.261]]}, "structure_relaxed_in_r2scan": {"lattice_angstrom": [[0.0, 7.227, 0.0], [-7.665, 0.0, 0.0], [1.278, -0.008, 40.819]], "species": ["Zr", "Zr", "Zr", "Zr", "Si", "Si", "Si", "Si", "Si", "Si", "Si", "Si", "Zr", "Zr", "Zr", "Zr", "N", "N", "N", "N", "N", "N", "B", "B", "B", "B", "B", "B", "N", "N", "N", "N", "B", "B", "B", "B", "B", "B", "N", "N", "N", "N", "N", "N", "N", "N", "B", "B", "B", "B", "B", "B", "N", "B", "N", "N", "N", "B", "B", "B", "B", "N", "B", "N", "N", "N", "N", "B", "B", "N", "N", "N", "B", "B", "B", "B", "N", "N", "N", "N", "N", "N", "B", "B", "B", "B", "B", "B", "N", "N", "N", "N", "N", "N", "B", "B", "B", "B", "B", "B", "N", "N", "N", "N", "N", "N", "B", "B", "B", "B", "B", "B", "N", "N", "N", "N", "N", "N", "B", "B", "B", "B", "B", "B", "N", "N", "N", "N", "N", "N", "B", "B", "B", "B", "B", "B", "N", "N", "N", "N", "N", "N", "B", "B", "B", "B", "B", "B", "B", "B", "B", "N", "B", "N", "B", "N", "B", "N", "N", "N", "N", "B", "B", "B", "N", "B", "B", "B", "N", "N", "N", "N", "B", "B", "B", "B", "B", "B", "N", "N", "N", "N", "N", "N", "N", "N", "B", "B", "B", "B", "B", "B", "N", "N", "N", "N", "B", "B", "B", "B", "B", "B", "N", "N", "N", "N", "N", "N", "Zr", "Zr", "Zr", "Zr", "Si", "Si", "Si", "Si", "Si", "Si", "Si", "Si", "Zr", "Zr", "Zr", "Zr", "Si", "Si", "Si", "Si", "Si", "Si", "Si", "Si", "Zr", "Zr", "Zr", "Zr", "Si", "Si", "Si", "Si", "Si", "Si", "Si", "Si", "Zr", "Zr", "Zr", "Zr", "Si", "Si", "Si", "Si", "Si", "Si", "Si", "Si"], "cartesian_positions_angstrom": [[-2.556, 4.903, -14.608], [-2.556, 1.29, -14.608], [-6.388, 4.889, -14.612], [-6.388, 1.275, -14.612], [-0.645, 3.088, -13.82], [-0.645, 6.701, -13.82], [-4.466, 3.088, -13.821], [-4.466, 6.701, -13.821], [-0.618, 4.891, -12.235], [-0.618, 1.278, -12.235], [-4.493, 4.891, -12.236], [-4.493, 1.278, -12.236], [-2.556, 3.052, -11.702], [-2.556, 6.666, -11.702], [-6.388, 3.122, -11.52], [-6.388, 6.735, -11.52], [-2.556, 2.707, -9.518], [-2.556, 6.32, -9.519], [-5.132, 2.671, -9.548], [-7.644, 2.671, -9.548], [-7.645, 6.284, -9.549], [-5.133, 6.284, -9.548], [-6.389, 5.429, -9.498], [-6.388, 1.816, -9.497], [-3.844, 5.563, -9.442], [-1.268, 5.562, -9.443], [-1.268, 1.949, -9.442], [-3.844, 1.948, -9.442], [-1.276, 0.904, -8.328], [-1.276, 4.516, -8.329], [-3.835, 4.518, -8.329], [-3.836, 0.903, -8.328], [-2.556, 0.036, -8.308], [-2.556, 3.65, -8.309], [-5.121, 3.61, -8.324], [-7.654, 3.611, -8.325], [-7.656, 7.223, -8.325], [-5.122, -0.003, -8.325], [-6.387, 4.484, -8.3], [-6.389, 0.87, -8.3], [-2.556, 6.334, -7.019], [-2.554, 2.721, -7.019], [0.0, 2.709, -7.02], [-5.11, 2.709, -7.019], [-0.002, 6.322, -7.02], [-5.111, 6.322, -7.02], [-1.275, 5.432, -7.016], [-3.836, 1.82, -7.016], [-1.273, 1.82, -7.015], [-6.389, 5.416, -7.021], [-3.837, 5.432, -7.015], [-6.387, 1.802, -7.021], [-1.281, 4.519, -5.75], [-0.001, 3.613, -5.748], [-3.831, 0.905, -5.751], [-3.832, 4.519, -5.749], [-1.279, 0.905, -5.75], [-2.555, 0.001, -5.744], [-2.556, 3.615, -5.744], [-5.111, 3.613, -5.747], [0.0, -0.001, -5.748], [-6.389, 4.514, -5.748], [-5.11, -0.001, -5.748], [-6.388, 0.9, -5.748], [-7.665, 2.71, -4.47], [-2.555, 6.323, -4.468], [-2.555, 2.71, -4.468], [-3.833, 5.422, -4.468], [-1.277, 5.42, -4.469], [-5.11, 2.709, -4.469], [-5.111, 6.323, -4.469], [0.0, 6.323, -4.469], [-6.388, 5.418, -4.471], [-1.277, 1.808, -4.469], [-3.833, 1.807, -4.47], [-6.388, 1.804, -4.471], [-1.278, 4.517, -3.194], [-1.278, 0.903, -3.194], [-6.387, 4.517, -3.194], [-6.387, 0.903, -3.194], [-3.832, 4.517, -3.194], [-3.832, 0.903, -3.194], [0.0, 0.0, -3.194], [0.0, 3.613, -3.194], [-5.11, 0.0, -3.194], [-5.11, 3.613, -3.194], [-2.555, 0.0, -3.194], [-2.555, 3.613, -3.194], [0.0, 6.323, -1.916], [0.0, 2.71, -1.916], [-5.11, 6.323, -1.916], [-5.11, 2.71, -1.916], [-2.555, 6.323, -1.916], [-2.555, 2.71, -1.916], [-6.387, 1.807, -1.916], [-6.387, 5.42, -1.916], [-3.832, 1.807, -1.916], [-3.832, 5.42, -1.916], [-1.278, 1.807, -1.916], [-1.278, 5.42, -1.916], [-6.387, 0.903, -0.639], [-6.387, 4.517, -0.639], [-3.832, 0.903, -0.639], [-3.832, 4.517, -0.639], [-1.278, 0.903, -0.639], [-1.278, 4.517, -0.639], [-5.11, 3.613, -0.639], [-5.11, 7.227, -0.639], [-2.555, 3.613, -0.639], [-2.555, 7.227, -0.639], [0.0, 3.613, -0.639], [0.0, 7.227, -0.639], [-5.11, 2.71, 0.639], [-5.11, 6.323, 0.639], [-2.555, 2.71, 0.639], [-2.555, 6.323, 0.639], [-7.665, 2.71, 0.639], [-7.665, 6.323, 0.639], [-3.832, 5.42, 0.639], [-3.832, 1.807, 0.639], [-1.278, 5.42, 0.639], [-1.278, 1.807, 0.639], [-6.387, 5.42, 0.639], [-6.387, 1.807, 0.639], [-3.832, 4.517, 1.916], [-3.832, 0.903, 1.916], [-1.278, 4.517, 1.916], [-1.278, 0.903, 1.916], [-6.387, 4.517, 1.916], [-6.387, 0.903, 1.916], [-2.555, 0.0, 1.916], [-2.555, 3.613, 1.916], [0.0, 0.0, 1.916], [0.0, 3.613, 1.916], [-5.11, 0.0, 1.916], [-5.11, 3.613, 1.916], [-2.555, 6.323, 3.194], [-2.555, 2.71, 3.194], [0.0, 6.323, 3.194], [0.0, 2.71, 3.194], [-5.11, 6.323, 3.194], [-5.11, 2.71, 3.194], [-1.278, 1.807, 3.194], [-1.278, 5.42, 3.194], [-6.387, 1.807, 3.194], [-6.387, 5.42, 3.194], [-3.832, 1.807, 3.194], [-3.832, 5.42, 3.194], [-2.555, 0.002, 4.469], [-5.109, -0.004, 4.472], [-2.557, 3.616, 4.468], [-6.387, 4.516, 4.469], [-5.11, 3.611, 4.471], [-6.386, 0.904, 4.47], [-7.664, 0.002, 4.468], [-3.833, 0.904, 4.47], [-7.665, 3.616, 4.468], [-3.834, 4.518, 4.47], [-1.278, 4.518, 4.468], [-1.277, 0.905, 4.469], [-5.11, 6.319, 5.749], [-6.387, 5.418, 5.748], [-3.832, 1.805, 5.749], [-6.386, 1.806, 5.748], [-5.109, 2.707, 5.747], [-1.277, 5.422, 5.744], [-3.833, 5.419, 5.75], [-1.277, 1.81, 5.744], [-2.553, 6.325, 5.75], [0.0, 2.712, 5.749], [-7.666, 6.325, 5.749], [-2.554, 2.712, 5.749], [-7.662, 3.625, 7.016], [-2.558, 0.013, 7.015], [-7.663, 0.012, 7.015], [-5.111, -0.006, 7.022], [-2.558, 3.625, 7.016], [-5.11, 3.608, 7.022], [-6.389, 0.901, 7.02], [-6.388, 4.515, 7.019], [-3.832, 4.515, 7.021], [-3.832, 0.901, 7.02], [-1.277, 4.528, 7.018], [-1.278, 0.916, 7.017], [-5.11, 2.675, 8.301], [-5.11, 6.288, 8.3], [-6.377, 1.802, 8.325], [-6.377, 5.415, 8.326], [-1.278, 5.453, 8.31], [-3.843, 5.415, 8.327], [-3.843, 1.802, 8.326], [-1.278, 1.839, 8.31], [-7.664, 2.707, 8.328], [-2.557, 6.321, 8.327], [-2.557, 2.708, 8.328], [-7.664, 6.321, 8.327], [-2.565, 0.14, 9.441], [-7.655, 3.753, 9.441], [-7.654, 0.14, 9.441], [-2.565, 3.754, 9.442], [-5.11, 0.007, 9.498], [-5.11, 3.62, 9.499], [-6.366, 0.862, 9.548], [-3.854, 0.862, 9.549], [-6.366, 4.474, 9.549], [-3.853, 4.474, 9.549], [-1.277, 0.897, 9.52], [-1.277, 4.511, 9.52], [-5.11, 1.311, 11.522], [-5.11, 4.925, 11.522], [-1.278, 1.242, 11.704], [-1.278, 4.855, 11.704], [-3.215, 3.08, 12.238], [-3.215, 6.693, 12.239], [-7.006, 6.693, 12.238], [-7.006, 3.08, 12.238], [-3.188, 1.277, 13.824], [-3.188, 4.89, 13.824], [-7.032, 1.277, 13.823], [-7.032, 4.89, 13.823], [-5.11, 6.69, 14.616], [-5.11, 3.076, 14.616], [-1.278, 3.091, 14.613], [-1.278, 6.704, 14.613], [-7.023, 3.084, 16.72], [-3.198, 3.084, 16.72], [-7.023, 6.697, 16.72], [-3.198, 6.697, 16.72], [-5.11, 4.893, 16.748], [-1.278, 4.892, 16.744], [-5.11, 1.279, 16.748], [-1.278, 1.279, 16.744], [-7.026, 4.887, 18.886], [-3.194, 4.887, 18.886], [-7.026, 1.274, 18.886], [-3.194, 1.274, 18.886], [-5.11, 3.079, 19.632], [-1.278, 3.081, 19.633], [-5.11, 6.692, 19.632], [-1.278, 6.694, 19.633], [-5.11, 4.886, 21.194], [-1.278, 4.887, 21.192], [-5.11, 1.272, 21.194], [-1.278, 1.274, 21.192], [-3.194, 3.08, 21.938], [-7.027, 3.08, 21.938], [-3.194, 6.693, 21.938], [-7.027, 6.693, 21.938], [-5.11, 3.085, 24.075], [-1.278, 3.084, 24.08], [-5.11, 6.698, 24.076], [-1.278, 6.698, 24.08], [-3.198, 4.889, 24.103], [-7.023, 4.889, 24.103], [-3.198, 1.276, 24.103], [-7.023, 1.276, 24.103]]}}, {"contact_face": "(010)", "contact_strains_percent": [4.5, -2.0], "area_angstrom2": 55.4, "formula": "B96N96Si40Zr24", "electron_barrier_eV": 2.62, "hole_barrier_eV": 3.16, "interface_energy_J_per_m2": 2.68, "k_mesh": [4, 4, 1], "largest_force_eV_per_angstrom": 0.102, "relaxation_settled": true, "thickest_mixed_layer_angstrom": 0.0, "contact_atoms": 64, "contact_atoms_over_3.6_angstrom_from_the_semiconductors": 48, "structure_from_the_learned_potential": {"lattice_angstrom": [[0.0, 7.227, 0.0], [-7.665, 0.0, 0.0], [-1.915, 1.831, 41.236]], "species": ["Zr", "Zr", "Zr", "Zr", "Si", "Si", "Si", "Si", "Si", "Si", "Si", "Si", "Zr", "Zr", "Zr", "Zr", "N", "N", "N", "N", "N", "N", "B", "B", "B", "B", "B", "B", "N", "N", "N", "N", "B", "B", "B", "B", "B", "B", "N", "N", "N", "N", "N", "N", "N", "N", "B", "B", "B", "B", "B", "B", "N", "B", "N", "N", "N", "B", "B", "B", "B", "N", "B", "N", "N", "N", "N", "N", "B", "B", "N", "B", "N", "B", "B", "B", "N", "N", "N", "N", "N", "N", "B", "B", "B", "B", "B", "B", "N", "N", "N", "N", "N", "N", "B", "B", "B", "B", "B", "B", "N", "N", "N", "N", "N", "N", "B", "B", "B", "B", "B", "B", "N", "N", "N", "N", "N", "N", "B", "B", "B", "B", "B", "B", "N", "N", "N", "N", "N", "N", "B", "B", "B", "B", "B", "B", "N", "N", "N", "N", "N", "N", "B", "B", "B", "B", "B", "B", "B", "B", "N", "B", "N", "B", "B", "N", "N", "N", "N", "B", "B", "B", "N", "N", "B", "N", "B", "B", "N", "B", "N", "N", "B", "B", "B", "B", "B", "B", "N", "N", "N", "N", "N", "N", "N", "N", "B", "B", "B", "B", "B", "B", "N", "N", "N", "N", "B", "B", "B", "B", "B", "B", "N", "N", "N", "N", "N", "N", "Zr", "Zr", "Zr", "Zr", "Si", "Si", "Si", "Si", "Si", "Si", "Si", "Si", "Zr", "Zr", "Zr", "Zr", "Si", "Si", "Si", "Si", "Si", "Si", "Si", "Si", "Zr", "Zr", "Zr", "Zr", "Si", "Si", "Si", "Si", "Si", "Si", "Si", "Si", "Zr", "Zr", "Zr", "Zr", "Si", "Si", "Si", "Si", "Si", "Si", "Si", "Si"], "cartesian_positions_angstrom": [[-0.62, 6.572, -14.783], [-4.484, 6.572, -14.782], [-0.62, 2.959, -14.783], [-4.484, 2.959, -14.781], [-2.553, 4.767, -14.008], [-2.553, 1.154, -14.009], [-6.385, 1.158, -13.908], [-6.384, 4.771, -13.908], [-0.639, 4.758, -12.445], [-0.639, 1.145, -12.444], [-4.463, 4.759, -12.439], [-4.463, 1.145, -12.439], [-2.549, 6.562, -11.86], [-2.55, 2.948, -11.859], [-6.382, 6.589, -11.571], [-6.382, 2.975, -11.57], [-2.546, 6.25, -9.593], [-2.549, 2.627, -9.59], [-7.636, 6.26, -9.555], [-5.121, 6.247, -9.557], [-5.124, 2.633, -9.552], [-7.632, 2.633, -9.552], [-6.382, 5.441, -9.42], [-6.378, 1.82, -9.424], [-3.84, 5.548, -9.39], [-3.845, 1.931, -9.395], [-1.249, 5.555, -9.384], [-1.25, 1.939, -9.384], [-3.836, 4.472, -8.341], [-1.269, 0.856, -8.343], [-3.837, 0.858, -8.346], [-1.269, 4.468, -8.347], [-2.553, -0.006, -8.298], [-5.119, 3.577, -8.292], [-7.646, 3.581, -8.296], [-5.121, 7.19, -8.297], [-2.552, 3.608, -8.303], [-7.645, 7.196, -8.291], [-6.382, 4.444, -8.284], [-6.382, 0.833, -8.286], [-2.548, 6.309, -7.033], [-2.547, 2.7, -7.035], [-0.001, 2.69, -7.022], [-5.109, 6.298, -7.023], [0.0, 6.302, -7.021], [-5.105, 2.684, -7.018], [-6.388, 5.395, -6.989], [-1.27, 1.798, -6.987], [-3.832, 5.418, -6.989], [-6.387, 1.782, -6.991], [-1.269, 5.412, -6.995], [-3.826, 1.802, -6.991], [-1.276, 4.505, -5.757], [-7.658, -0.014, -5.732], [-1.274, 0.886, -5.749], [-3.828, 0.89, -5.753], [-3.822, 4.51, -5.751], [-2.551, -0.009, -5.737], [0.007, 3.607, -5.732], [-2.549, 3.608, -5.736], [-5.101, 3.605, -5.731], [-6.38, 4.506, -5.736], [-5.106, -0.013, -5.735], [-6.384, 0.887, -5.745], [-2.55, 6.318, -4.473], [-2.552, 2.706, -4.475], [-5.106, 2.701, -4.47], [0.004, 2.704, -4.472], [-1.272, 5.416, -4.466], [-6.384, 5.421, -4.456], [-0.001, 6.318, -4.469], [-3.827, 1.804, -4.464], [-5.105, 6.318, -4.471], [-6.384, 1.8, -4.463], [-3.828, 5.42, -4.46], [-1.273, 1.806, -4.463], [-1.278, 4.517, -3.194], [-1.278, 0.903, -3.194], [-6.387, 4.517, -3.194], [-6.387, 0.903, -3.194], [-3.832, 4.517, -3.194], [-3.832, 0.903, -3.194], [0.0, 0.0, -3.194], [0.0, 3.613, -3.194], [-5.11, 0.0, -3.194], [-5.11, 3.613, -3.194], [-2.555, 0.0, -3.194], [-2.555, 3.613, -3.194], [0.0, 6.323, -1.916], [0.0, 2.71, -1.916], [-5.11, 6.323, -1.916], [-5.11, 2.71, -1.916], [-2.555, 6.323, -1.916], [-2.555, 2.71, -1.916], [-6.387, 1.807, -1.916], [-6.387, 5.42, -1.916], [-3.832, 1.807, -1.916], [-3.832, 5.42, -1.916], [-1.278, 1.807, -1.916], [-1.278, 5.42, -1.916], [-6.387, 0.903, -0.639], [-6.387, 4.517, -0.639], [-3.832, 0.903, -0.639], [-3.832, 4.517, -0.639], [-1.278, 0.903, -0.639], [-1.278, 4.517, -0.639], [-5.11, 3.613, -0.639], [-5.11, 7.227, -0.639], [-2.555, 3.613, -0.639], [-2.555, 7.227, -0.639], [0.0, 3.613, -0.639], [0.0, 7.227, -0.639], [-5.11, 2.71, 0.639], [-5.11, 6.323, 0.639], [-2.555, 2.71, 0.639], [-2.555, 6.323, 0.639], [-7.665, 2.71, 0.639], [-7.665, 6.323, 0.639], [-3.832, 5.42, 0.639], [-3.832, 1.807, 0.639], [-1.278, 5.42, 0.639], [-1.278, 1.807, 0.639], [-6.387, 5.42, 0.639], [-6.387, 1.807, 0.639], [-3.832, 4.517, 1.916], [-3.832, 0.903, 1.916], [-1.278, 4.517, 1.916], [-1.278, 0.903, 1.916], [-6.387, 4.517, 1.916], [-6.387, 0.903, 1.916], [-2.555, 0.0, 1.916], [-2.555, 3.613, 1.916], [0.0, 0.0, 1.916], [0.0, 3.613, 1.916], [-5.11, 0.0, 1.916], [-5.11, 3.613, 1.916], [-2.555, 6.323, 3.194], [-2.555, 2.71, 3.194], [0.0, 6.323, 3.194], [0.0, 2.71, 3.194], [-5.11, 6.323, 3.194], [-5.11, 2.71, 3.194], [-1.278, 1.807, 3.194], [-1.278, 5.42, 3.194], [-6.387, 1.807, 3.194], [-6.387, 5.42, 3.194], [-3.832, 1.807, 3.194], [-3.832, 5.42, 3.194], [-7.664, 3.609, 4.462], [-5.107, -0.0, 4.46], [-3.834, 4.51, 4.47], [-5.113, 3.616, 4.462], [-3.834, 0.899, 4.47], [-2.555, 3.611, 4.458], [-2.558, -0.003, 4.46], [-1.276, 4.509, 4.471], [-6.386, 0.896, 4.47], [-1.278, 0.896, 4.475], [-6.394, 4.516, 4.474], [-7.664, -0.001, 4.459], [-3.834, 5.413, 5.731], [-6.388, 1.799, 5.735], [-2.556, 6.313, 5.743], [-5.111, 6.32, 5.751], [-6.384, 5.42, 5.736], [-2.558, 2.7, 5.737], [-1.278, 5.413, 5.732], [-3.832, 1.797, 5.734], [-7.666, 2.698, 5.753], [-1.283, 1.8, 5.735], [-5.112, 2.7, 5.751], [-7.664, 6.316, 5.748], [-5.114, 0.002, 6.991], [-0.008, 3.609, 6.991], [-2.553, -0.012, 6.988], [-2.56, 3.59, 6.985], [-5.109, 3.61, 6.99], [-0.001, -0.001, 6.989], [-3.836, 4.501, 7.023], [-1.283, 4.496, 7.02], [-3.839, 0.884, 7.021], [-1.272, 0.89, 7.024], [-6.392, 4.506, 7.032], [-6.391, 0.902, 7.039], [-2.56, 6.26, 8.282], [-2.565, 2.652, 8.284], [-1.294, 5.394, 8.293], [-3.824, 5.396, 8.298], [-3.818, 1.779, 8.292], [-1.303, 1.789, 8.294], [-6.391, 5.424, 8.298], [-6.392, 1.811, 8.305], [-5.107, 6.287, 8.344], [-5.104, 2.667, 8.344], [-0.013, 2.672, 8.35], [-0.011, 6.287, 8.345], [-5.091, 3.75, 9.387], [-5.096, 0.138, 9.389], [-0.024, 0.142, 9.387], [-0.024, 3.753, 9.392], [-2.561, 0.027, 9.423], [-2.559, 3.638, 9.427], [-1.306, 0.846, 9.552], [-3.813, 4.454, 9.557], [-3.817, 0.843, 9.555], [-1.305, 4.454, 9.555], [-6.391, 0.84, 9.596], [-6.389, 4.448, 9.59], [-2.56, 1.186, 11.576], [-2.56, 4.799, 11.578], [-6.393, 1.16, 11.866], [-6.393, 4.773, 11.863], [-0.638, 6.583, 12.444], [-0.638, 2.97, 12.443], [-4.481, 2.97, 12.443], [-4.482, 6.584, 12.444], [-2.558, 2.983, 13.911], [-2.558, 6.597, 13.911], [-6.391, 2.98, 14.017], [-6.391, 6.593, 14.017], [-0.658, 1.173, 14.788], [-0.658, 4.786, 14.788], [-4.458, 1.173, 14.788], [-4.458, 4.787, 14.788], [-2.559, 1.178, 16.907], [-2.559, 4.791, 16.907], [-6.391, 1.177, 16.9], [-6.391, 4.79, 16.9], [-4.47, 2.982, 16.938], [-4.47, 6.595, 16.938], [-0.642, 2.982, 16.938], [-0.642, 6.595, 16.938], [-2.556, 2.983, 19.062], [-2.556, 6.596, 19.062], [-6.388, 2.983, 19.053], [-6.388, 6.596, 19.053], [-4.472, 1.177, 19.867], [-4.472, 4.79, 19.867], [-0.639, 1.177, 19.864], [-0.639, 4.79, 19.864], [-2.553, 1.179, 21.376], [-2.553, 4.792, 21.376], [-6.385, 1.179, 21.373], [-6.385, 4.792, 21.373], [-4.469, 6.598, 22.188], [-4.469, 2.985, 22.188], [-0.635, 6.598, 22.179], [-0.635, 2.985, 22.179], [-2.552, 6.599, 24.302], [-2.552, 2.986, 24.302], [-6.388, 6.599, 24.303], [-6.388, 2.986, 24.303], [-4.467, 1.179, 24.34], [-4.467, 4.792, 24.34], [-0.635, 1.18, 24.334], [-0.635, 4.793, 24.334]]}, "structure_relaxed_in_r2scan": {"lattice_angstrom": [[0.0, 7.227, 0.0], [-7.665, 0.0, 0.0], [-1.97, 1.8, 41.114]], "species": ["Zr", "Zr", "Zr", "Zr", "Si", "Si", "Si", "Si", "Si", "Si", "Si", "Si", "Zr", "Zr", "Zr", "Zr", "N", "N", "N", "N", "N", "N", "B", "B", "B", "B", "B", "B", "N", "N", "N", "N", "B", "B", "B", "B", "B", "B", "N", "N", "N", "N", "N", "N", "N", "N", "B", "B", "B", "B", "B", "B", "N", "B", "N", "N", "N", "B", "B", "B", "B", "N", "B", "N", "N", "N", "N", "N", "B", "B", "N", "B", "N", "B", "B", "B", "N", "N", "N", "N", "N", "N", "B", "B", "B", "B", "B", "B", "N", "N", "N", "N", "N", "N", "B", "B", "B", "B", "B", "B", "N", "N", "N", "N", "N", "N", "B", "B", "B", "B", "B", "B", "N", "N", "N", "N", "N", "N", "B", "B", "B", "B", "B", "B", "N", "N", "N", "N", "N", "N", "B", "B", "B", "B", "B", "B", "N", "N", "N", "N", "N", "N", "B", "B", "B", "B", "B", "B", "B", "B", "N", "B", "N", "B", "B", "N", "N", "N", "N", "B", "B", "B", "N", "N", "B", "N", "B", "B", "N", "B", "N", "N", "B", "B", "B", "B", "B", "B", "N", "N", "N", "N", "N", "N", "N", "N", "B", "B", "B", "B", "B", "B", "N", "N", "N", "N", "B", "B", "B", "B", "B", "B", "N", "N", "N", "N", "N", "N", "Zr", "Zr", "Zr", "Zr", "Si", "Si", "Si", "Si", "Si", "Si", "Si", "Si", "Zr", "Zr", "Zr", "Zr", "Si", "Si", "Si", "Si", "Si", "Si", "Si", "Si", "Zr", "Zr", "Zr", "Zr", "Si", "Si", "Si", "Si", "Si", "Si", "Si", "Si", "Zr", "Zr", "Zr", "Zr", "Si", "Si", "Si", "Si", "Si", "Si", "Si", "Si"], "cartesian_positions_angstrom": [[-0.613, 6.733, -14.727], [-4.448, 6.734, -14.725], [-0.613, 3.12, -14.727], [-4.448, 3.12, -14.725], [-2.53, 4.929, -13.855], [-2.53, 1.315, -13.855], [-6.365, 1.323, -13.823], [-6.365, 4.936, -13.823], [-0.599, 4.902, -12.305], [-0.599, 1.289, -12.305], [-4.469, 4.903, -12.306], [-4.469, 1.289, -12.306], [-2.531, 6.702, -11.724], [-2.531, 3.088, -11.724], [-6.371, 6.734, -11.528], [-6.371, 3.121, -11.528], [-2.556, 6.319, -9.52], [-2.556, 2.705, -9.52], [-7.643, 6.28, -9.551], [-5.13, 6.28, -9.549], [-5.131, 2.666, -9.549], [-7.643, 2.666, -9.551], [-6.388, 5.425, -9.499], [-6.388, 1.81, -9.5], [-3.844, 5.566, -9.431], [-3.844, 1.953, -9.432], [-1.267, 5.563, -9.439], [-1.267, 1.949, -9.44], [-3.836, 4.516, -8.327], [-1.276, 0.902, -8.329], [-3.836, 0.902, -8.328], [-1.275, 4.516, -8.329], [-2.555, 0.036, -8.309], [-5.122, 3.608, -8.327], [-7.654, 3.607, -8.328], [-5.121, 7.22, -8.326], [-2.555, 3.65, -8.31], [-7.655, 7.221, -8.327], [-6.388, 4.48, -8.3], [-6.387, 0.865, -8.301], [-2.556, 6.335, -7.018], [-2.556, 2.723, -7.018], [-0.003, 2.707, -7.021], [-5.109, 6.321, -7.02], [-0.003, 6.32, -7.021], [-5.109, 2.708, -7.021], [-6.388, 5.416, -7.022], [-1.277, 1.819, -7.016], [-3.835, 5.434, -7.014], [-6.389, 1.801, -7.023], [-1.276, 5.432, -7.017], [-3.835, 1.819, -7.014], [-1.277, 4.52, -5.75], [-7.663, -0.002, -5.749], [-1.278, 0.904, -5.751], [-3.831, 0.904, -5.75], [-3.831, 4.52, -5.75], [-2.554, 0.003, -5.746], [0.002, 3.612, -5.749], [-2.554, 3.618, -5.745], [-5.111, 3.612, -5.749], [-6.387, 4.516, -5.747], [-5.111, -0.001, -5.748], [-6.387, 0.902, -5.748], [-2.553, 6.326, -4.47], [-2.552, 2.712, -4.47], [-5.108, 2.711, -4.47], [0.003, 2.711, -4.47], [-1.275, 5.422, -4.468], [-6.386, 5.419, -4.469], [0.002, 6.324, -4.47], [-3.831, 1.808, -4.469], [-5.109, 6.324, -4.469], [-6.385, 1.805, -4.47], [-3.831, 5.422, -4.468], [-1.274, 1.808, -4.47], [-1.278, 4.517, -3.194], [-1.278, 0.903, -3.194], [-6.387, 4.517, -3.194], [-6.387, 0.903, -3.194], [-3.832, 4.517, -3.194], [-3.832, 0.903, -3.194], [0.0, 0.0, -3.194], [0.0, 3.613, -3.194], [-5.11, 0.0, -3.194], [-5.11, 3.613, -3.194], [-2.555, 0.0, -3.194], [-2.555, 3.613, -3.194], [0.0, 6.323, -1.916], [0.0, 2.71, -1.916], [-5.11, 6.323, -1.916], [-5.11, 2.71, -1.916], [-2.555, 6.323, -1.916], [-2.555, 2.71, -1.916], [-6.387, 1.807, -1.916], [-6.387, 5.42, -1.916], [-3.832, 1.807, -1.916], [-3.832, 5.42, -1.916], [-1.278, 1.807, -1.916], [-1.278, 5.42, -1.916], [-6.387, 0.903, -0.639], [-6.387, 4.517, -0.639], [-3.832, 0.903, -0.639], [-3.832, 4.517, -0.639], [-1.278, 0.903, -0.639], [-1.278, 4.517, -0.639], [-5.11, 3.613, -0.639], [-5.11, 7.227, -0.639], [-2.555, 3.613, -0.639], [-2.555, 7.227, -0.639], [0.0, 3.613, -0.639], [0.0, 7.227, -0.639], [-5.11, 2.71, 0.639], [-5.11, 6.323, 0.639], [-2.555, 2.71, 0.639], [-2.555, 6.323, 0.639], [-7.665, 2.71, 0.639], [-7.665, 6.323, 0.639], [-3.832, 5.42, 0.639], [-3.832, 1.807, 0.639], [-1.278, 5.42, 0.639], [-1.278, 1.807, 0.639], [-6.387, 5.42, 0.639], [-6.387, 1.807, 0.639], [-3.832, 4.517, 1.916], [-3.832, 0.903, 1.916], [-1.278, 4.517, 1.916], [-1.278, 0.903, 1.916], [-6.387, 4.517, 1.916], [-6.387, 0.903, 1.916], [-2.555, 0.0, 1.916], [-2.555, 3.613, 1.916], [0.0, 0.0, 1.916], [0.0, 3.613, 1.916], [-5.11, 0.0, 1.916], [-5.11, 3.613, 1.916], [-2.555, 6.323, 3.194], [-2.555, 2.71, 3.194], [0.0, 6.323, 3.194], [0.0, 2.71, 3.194], [-5.11, 6.323, 3.194], [-5.11, 2.71, 3.194], [-1.278, 1.807, 3.194], [-1.278, 5.42, 3.194], [-6.387, 1.807, 3.194], [-6.387, 5.42, 3.194], [-3.832, 1.807, 3.194], [-3.832, 5.42, 3.194], [-7.665, 3.614, 4.47], [-5.108, 0.002, 4.469], [-3.832, 4.516, 4.467], [-5.11, 3.614, 4.47], [-3.832, 0.905, 4.469], [-2.554, 3.612, 4.47], [-2.554, 0.0, 4.469], [-1.276, 4.518, 4.47], [-6.387, 0.904, 4.469], [-1.277, 0.904, 4.469], [-6.387, 4.519, 4.47], [-7.666, 0.001, 4.469], [-3.831, 5.416, 5.748], [-6.386, 1.805, 5.747], [-2.556, 6.32, 5.744], [-5.11, 6.323, 5.748], [-6.388, 5.421, 5.747], [-2.553, 2.706, 5.746], [-1.28, 5.416, 5.751], [-3.83, 1.803, 5.75], [-7.662, 2.708, 5.749], [-1.277, 1.803, 5.749], [-5.11, 2.708, 5.749], [-7.665, 6.322, 5.749], [-5.107, 0.01, 7.014], [-0.002, 3.621, 7.016], [-2.554, -0.008, 7.021], [-2.555, 3.606, 7.022], [-5.107, 3.623, 7.014], [-0.002, 0.008, 7.016], [-3.834, 4.513, 7.021], [-1.275, 4.51, 7.023], [-3.834, 0.899, 7.021], [-1.275, 0.898, 7.02], [-6.387, 4.525, 7.02], [-6.387, 0.911, 7.02], [-2.556, 6.286, 8.301], [-2.553, 2.671, 8.301], [-1.29, 5.412, 8.329], [-3.822, 5.413, 8.327], [-3.82, 1.8, 8.327], [-1.287, 1.797, 8.328], [-6.388, 5.454, 8.31], [-6.387, 1.842, 8.309], [-5.107, 6.321, 8.329], [-5.106, 2.707, 8.329], [-0.003, 2.706, 8.332], [-0.003, 6.319, 8.331], [-5.098, 3.758, 9.432], [-5.099, 0.146, 9.432], [-0.01, 0.141, 9.439], [-0.01, 3.754, 9.44], [-2.554, 0.006, 9.499], [-2.554, 3.617, 9.499], [-1.298, 0.859, 9.554], [-3.811, 4.472, 9.55], [-3.812, 0.86, 9.551], [-1.298, 4.471, 9.553], [-6.387, 0.899, 9.521], [-6.386, 4.511, 9.522], [-2.57, 1.312, 11.53], [-2.57, 4.925, 11.53], [-6.409, 1.279, 11.725], [-6.409, 4.892, 11.725], [-0.676, 6.707, 12.306], [-0.676, 3.093, 12.306], [-4.471, 3.094, 12.307], [-4.471, 6.707, 12.306], [-2.574, 3.126, 13.824], [-2.575, 6.739, 13.824], [-6.41, 3.118, 13.856], [-6.409, 6.731, 13.856], [-0.661, 1.308, 14.728], [-0.661, 4.921, 14.728], [-4.491, 1.308, 14.726], [-4.491, 4.922, 14.726], [-2.577, 1.307, 16.835], [-2.577, 4.92, 16.835], [-6.41, 1.309, 16.841], [-6.41, 4.923, 16.841], [-4.49, 3.118, 16.87], [-4.49, 6.731, 16.871], [-0.664, 3.116, 16.875], [-0.664, 6.729, 16.875], [-2.576, 3.117, 19.004], [-2.576, 6.73, 19.004], [-6.409, 3.116, 19.005], [-6.409, 6.729, 19.005], [-4.499, 1.31, 19.809], [-4.499, 4.923, 19.809], [-0.66, 1.31, 19.814], [-0.66, 4.923, 19.814], [-2.584, 1.309, 21.302], [-2.584, 4.922, 21.302], [-6.409, 1.309, 21.307], [-6.409, 4.922, 21.307], [-4.499, 6.728, 22.111], [-4.499, 3.114, 22.111], [-0.666, 6.729, 22.112], [-0.666, 3.116, 22.112], [-2.579, 6.728, 24.24], [-2.579, 3.114, 24.24], [-6.418, 6.73, 24.245], [-6.418, 3.116, 24.245], [-4.498, 1.308, 24.274], [-4.498, 4.921, 24.274], [-0.666, 1.305, 24.281], [-0.666, 4.918, 24.281]]}}], "notes_on_the_results": {"notes": ["the search could add or remove atoms at the chemical potentials given, as if from a reservoir, and the interface energy includes what that gained; had the two crystals been their only source, with pure elements left over, the same cells would give 3.19 J/m², or less if those elements reacted in turn"]}, "run_times": ["structure search with the learned potential PET-MAD, 7 runs (215 to 256 atoms): 1,091 to 1,500 s each on 16 vCPUs (AMD EPYC).", "r²SCAN relaxation in our DFT code, 2 runs (256 atoms): 544 to 599 s each on 16 vCPUs (AMD EPYC).", "r²SCAN single point in our DFT code (256 atoms): 560 s on 16 vCPUs (AMD EPYC).", "r²SCAN single point in our DFT code (256 atoms): 194 s on 16 vCPUs (AMD EPYC)."]}